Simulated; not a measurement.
{"formula": "KNdS2", "space_group": "R-3m", "property": "point defect", "of": {"defect": "Cl on S's site"}, "method": {"name": "r²SCAN+rVV10 supercell at one k-point, searched from several starting structures in PBEsol, corrected for its size, and set against HSE06's band edges", "program": "VASP 6.6.1, with our DFT code for the band edges and the permittivity, and pydefect 0.10.1 for the correction"}, "notes": ["Charges from +1 to −1 were calculated, in a supercell of 48 atoms whose images lie 11.3 Å apart. There, at one mean-value k-point, away from Γ, VASP relaxed ten defect structures with PBEsol, and then, with r²SCAN+rVV10, the best at each charge that the defect held. A relaxation stops, often at its first step in the second functional, once it is predicted to gain under 4 meV more in the first or 8 meV in the second, and that gain is counted. One that runs out of steps may have up to 50 meV left. The size correction (after Kumagai and Oba) uses a static permittivity of 7.2 to 14.5 by axis.", "The competing phases have Nd only as trivalent, so a real phase with another valence could raise the defect's least cost.", "The remaining notes are on the crystal's structure and ground state.", "Nd is calculated as trivalent, with its 4f electrons held in the core, so their moment and levels are left out. Its PAW file is pslibrary's, regenerated with an added f projector that was set by agreement with VASP.", "The gap in r²SCAN+rVV10 is usually too narrow, but the 4f levels that are left out, above all Pr's and Tb's, can really lie inside a wide gap, and make the real one narrower still."], "caution": "Some of these results are doubtful; see the notes after them.", "values": {"host_band_gap_eV": 3.13, "stable_charges": [1, 0], "transition_levels": [{"charges": "+1/0", "above_valence_band_eV": 3.07, "below_conduction_band_eV": 0.06, "kind": "shallow donor"}], "formation_energy_with_fermi_level_at_valence_band_top_eV": {"+1": -1.98, "0": 1.09}, "formation_energy_with_fermi_level_in_mid_gap_eV": -0.42, "growth_for_these_energies": {"favours_the_defect": "most", "chemical_potentials_from_elements_at_0_K_eV": {"Cl": -3.38, "S": -2.71}, "in_equilibrium_with": ["solid KCl from the Materials Project", "solid NdS from the Materials Project"]}}, "structure": {"cell": {"a": 4.17, "c": 21.857}, "sites": [["K", "3a", 0, 0, 0], ["Nd", "3b", 0, 0, 0.5], ["S", "6c", 0, 0, 0.237]], "relaxed_in": "r²SCAN+rVV10", "starting_structure": "a measured one from the Crystallography Open Database"}, "ground_state": {"method": "r²SCAN+rVV10", "program": "our DFT code", "energy_above_hull_meV_per_atom": 0, "magnetic_order_without_4f_moments": "none"}, "notes_on_the_results": {"notes": ["Aligned by the mean electrostatic potential, HSE06's valence-band top lies 0.37 eV below r²SCAN+rVV10's, and its conduction-band bottom 0.21 eV above r²SCAN+rVV10's, whose gap is 2.55 eV with the supercell's settings. The 4f electrons of Nd are held in the core, so any band edge, level or trapping that they would bring is left out. Unless it is said below, a deep level stays put while those edges move, so its depth changes by that edge's shift.", "The level (+1/0) is shallow: no deeper state of its electron was found by a search that began in PBEsol, and a hydrogen-like model with a calculated band mass of 0.55 free-electron masses binds it by roughly 0.057 eV.", "At a charge of +1, it has 3 Nd at 3.02 Å and 3 K at 3.24 Å, where S had 3 Nd at 2.86 Å and 3 K at 3.20 Å.", "At a charge of −1 the extra electrons spread widely from each of the search's usual starting structures that settled in PBEsol, whose conduction band lies too low. So four distorted starting structures were relaxed again at a k-point where that band lies 0.34 eV higher. None gave a settled structure with those electrons localised in the gap. A DX centre isn't ruled out.", "Cl₂ is taken as no richer than at 1000 K and 1 bar, and all else is at 0 K. With the Fermi level less than 1.98 eV above the valence-band top its energy is below zero, so it would form until it had pushed the Fermi level back.", "Only the nearest neighbours are listed, so longer bonds may be left out. HSE06 often makes so wide a gap too narrow, by a few tenths of an eV or, in the widest, by over 2 eV, so levels may lie further from one edge or both than is given, and one just inside the true gap may be missed. The edges' error also passes into the formation energies of charged states, and of those with a shallow or localised carrier.", "The remaining notes are on the crystal's structure and ground state.", "Learned potentials relaxed some other structures of this formula and put them higher, and DFT didn't calculate them, so one may still be lower."], "on_the_method": {"known_error": "Twenty donors' levels were 0.15 eV from measured ones on average, but the seven deeper than 0.1 eV were 0.4 off and the worst 1.4; formation energies were 0.5 eV off for Schottky and Frenkel pairs, nearly all in halides, and a like calculation of neutral oxygen vacancies was 0.8 eV off."}}, "run_times": {"this_property": ["Our DFT code, r²SCAN single point, 2 runs (4 atoms): 9 s (108 k-points) and 13 s (392 k-points) on 4 vCPUs (Intel Xeon).", "Our DFT code, r²SCAN single point with band energies, 3 runs (4 atoms): from 6 s (108 k-points, bands at 8 k-points) to 12 s (196 k-points, bands at 4 k-points) on 4 vCPUs (Intel Xeon), summing to 28 s.", "Our DFT code, HSE06 single point (4 atoms, 108 k-points): 22 s on 16 vCPUs (Intel Xeon).", "Our DFT code, r²SCAN DFPT Γ-point phonons, permittivity and Born charges with their ground state (4 atoms, 108 k-points, 144-point k-mesh for the field's response in a reduced basis, 400-point k-mesh for the sum of the electric susceptibility): 4.4 min on 4 vCPUs (Intel Xeon).", "pydefect, finite-size charge corrections, 9 runs: 2 to 3 s each on 4 vCPUs (Intel Xeon), summing to 25 s.", "Its runs, timed or not, include those on the perfect crystal, and any on an element, but not those behind its hull of competing phases."]}}